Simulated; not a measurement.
{"formula": "Rb2LaAtO6", "space_group": "R-3m", "property": "electric field gradients and quadrupole couplings", "method": {"name": "r²SCAN", "program": "dft", "known_error": "In our tests on 74 crystals, 83 quadrupole couplings of various elements lay typically 10% from the measured ones, and within 25% four times in five, though small ones can be far off."}, "notes": ["The gradients are for atoms at rest. Vzz is the tensor's principal value of largest size. A coupling is the size of eQVzz/h, for the isotope's tabulated quadrupole moment Q (Stone, IAEA, INDC(NDS)-0833, 2021). A site's number counts its element's sites in the structure's order.", "Spin–orbit coupling is left out, which can move the gradients at and beside At. In our tests it moved some heavy elements' by next to nothing, and Bi's in Bi₂Se₃ by over half.", "We haven't compared a gradient at At1 and At2 with measurement, so the known error doesn't cover it.", "The remaining notes are on the crystal's structure and ground state.", "Nearly all the compounds of At from which the hull is built are copies of like elements' compounds, so a missing competing phase is likelier than usual.", "Spin–orbit coupling, left out unless a result names it, is strong in At. In our r²SCAN tests it raised four astatides' formation energies by 0.2 eV per At atom, lowered KAtF₄'s by as much, and narrowed the astatides' gaps by up to 0.9 eV.", "The gap in r²SCAN is typically 20 to 30% too narrow, by our tests."], "structure": {"cell": {"a": 6.454, "c": 31.569}, "sites": [["Rb", "6c", 0, 0, 0.1344], ["Rb", "6c", 0, 0, 0.2636], ["La", "6c", 0, 0, 0.3988], ["At", "3a", 0, 0, 0], ["At", "3b", 0, 0, 0.5], ["O", "18h", 0.1419, 0.8581, 0.4612], ["O", "18h", 0.1456, 0.8544, 0.0365]], "relaxed_in": "r²SCAN", "starting_structure": "a guess, made by putting other elements into another crystal's structure, with its cell estimated from like compounds, by learned potentials and a fit to DFT's volumes"}, "values": {"sites": {"Rb1": {"Vzz_1e21_V_per_m2": 1.14, "asymmetry": 0.0, "isotope": "87Rb", "quadrupole_coupling_size_MHz": 3.69, "highest_NQR_line_MHz": 1.84}, "Rb2": {"Vzz_1e21_V_per_m2": -1.12, "asymmetry": 0.0, "isotope": "87Rb", "quadrupole_coupling_size_MHz": 3.63, "highest_NQR_line_MHz": 1.81}, "La": {"Vzz_1e21_V_per_m2": -1.25, "asymmetry": 0.0, "Vzz_axis": "along c", "isotope": "139La", "quadrupole_coupling_size_MHz": 6.24, "highest_NQR_line_MHz": 1.34}, "At1": {"Vzz_1e21_V_per_m2": -0.77, "asymmetry": 0.0}, "At2": {"Vzz_1e21_V_per_m2": -8.15, "asymmetry": 0.0}, "O1": {"Vzz_1e21_V_per_m2": 14.0, "asymmetry": 0.13, "isotope": "17O", "quadrupole_coupling_size_MHz": 8.67, "highest_NQR_line_MHz": 2.59}, "O2": {"Vzz_1e21_V_per_m2": 13.8, "asymmetry": 0.05, "isotope": "17O", "quadrupole_coupling_size_MHz": 8.56, "highest_NQR_line_MHz": 2.57}}}, "ground_state": {"method": "r²SCAN", "program": "dft", "energy_above_hull_meV_per_atom": 53, "magnetic_order": "none"}, "run_times": {"this_property": ["r²SCAN single point with electric field gradients (20 atoms, 108 k-points): 28 s on 4 vCPUs (Intel Xeon)."]}}